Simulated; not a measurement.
{"formula": "YPtGe", "space_group": "Pnma", "property": "surface energy and work function", "of": {"face": "(0 0 1)", "termination": "PtGe, with Y at 0.90 Å beneath it as cut"}, "method": {"name": "r²SCAN on a slab", "program": "dft", "known_error": "In our r²SCAN tests, work functions were 0.2 eV too low on average and up to 0.7 (37 faces of 16 crystals), and five elements' mean surface energies within 21% of measurement; compounds' are untested."}, "notes": ["The surface stress is rough: in our test on one face of a metal, it went from 0.8 to 1.9 N/m with the mesh and the thickness.", "The slab is bare and stoichiometric. A learned potential (PET-OMat) chose its cut and starting positions, from which r²SCAN relaxed it. A reconstruction may have been missed, and no other thickness was tried.", "The values leave out spin–orbit coupling."], "structure": {"cell": {"a": 7.041, "b": 4.354, "c": 7.584}, "sites": [["Y", "4c", 0.0029, 0.25, 0.2045], ["Pt", "4c", 0.2961, 0.25, 0.9164], ["Ge", "4c", 0.1898, 0.25, 0.5889]], "relaxed_in": "r²SCAN", "starting_structure": "a calculated one from the Materials Project", "slab": {"atoms": 24, "thickness_A": 15.2, "surface_cell": {"a": 4.35, "b": 7.04, "gamma": 90.0}}}, "values": {"surface_energy_J_per_m2": 1.63, "work_function_eV": 4.49, "tensile_surface_stress_averaged_over_directions_N_per_m": 1.9, "outer_atoms_move_out_from_slab_middle_A": {"Ge": 0.02, "Pt": -0.3}}, "ground_state": {"method": "r²SCAN", "program": "dft", "energy_above_hull_meV_per_atom": 0, "magnetic_order": "none"}, "notes_on_the_results": {"notes": ["The cut breaks 13.0 Pt–Ge (2.54 Å), 13.0 Y–Ge (3.13 to 3.20 Å) and 13.0 Y–Pt (3.01 to 3.22 Å) bonds per nm², for the two new faces together."]}, "run_times": {"this_property": ["The learned potential PET-OMat, first guess at the structure, which DFT may not use (12 atoms): 9 s on 4 vCPUs (AMD EPYC).", "The learned potential PET-OMat, screening and relaxations of candidate slabs, 3 runs (at most 112 atoms): from 41 s (1 face) to 4.7 min (14 faces) on 16 vCPUs (AMD EPYC), summing to 6.1 min.", "r²SCAN relaxation in a fixed cell, 5 runs (cell with vacuum): from 34 s (24 atoms, 36 k-points, 6 steps) to 71 s (48 atoms, 27 k-points, 5 steps) on 16 vCPUs (AMD EPYC), summing to 4.0 min.", "r²SCAN single point, 9 runs: from 18 s (12 atoms, 936 k-points) to 92 s (48 atoms, 52 k-points, cell with vacuum) on 16 vCPUs (AMD EPYC), summing to 6.2 min.", "Together these used 4.4 vCPU-hours.", "These runs were for 5 cuts of its faces together."]}}